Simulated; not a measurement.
{"formula": "Rb", "space_group": "Im-3m", "property": "relaxed structure and ground state", "method": {"name": "PBEsol", "program": "dft", "in_general": "The crystal is relaxed with density functional theory in a plane-wave PAW code, using PBEsol, a GGA functional, with spin. DFT starts from a learned potential's guess (PET-MAD or PET-OMat) where that lies near the starting structure, and from the starting structure too where the guess goes far. A few collinear magnetic orders are tried wherever a moment survives, and the relaxation keeps the starting symmetry unless such an order lowers it. All this is at 0 K, for perfectly ordered crystals, without zero-point energy, spin–orbit coupling, a Hubbard U or long-range dispersion forces."}, "structure": {"cell": {"a": 5.569}, "sites": [["Rb", "2a", 0, 0, 0]], "relaxed_in": "PBEsol", "starting_structure": "a measured one from the Crystallography Open Database", "before_relaxation": {"space_group": "Im-3m", "cell": {"a": 5.609}, "sites": [["Rb", "2a", 0, 0, 0]]}}, "values": {"volume_Å3_per_atom": 86.36, "density_g_per_cm3": 1.64, "formation_energy_eV_per_atom": 0.0, "band_gap_eV": 0.0, "magnetic_order": "none"}, "measured": ["Measured at 77 K: a = 5.609 Å (Kelly and Pearson, Canadian Journal of Physics, 1955; COD 9012877). The relaxed volume is 2.1% smaller."], "notes_on_the_results": {"notes": ["Relaxed Rb: space group Im-3m, 1 atom in the primitive cell, 86.36 Å³ per atom, 1.64 g/cm³", "Neighbours: Rb has 8 Rb at 4.82 Å [cube].", "Formation energy: 0.000 eV per atom, from bcc Rb (space group Im-3m).", "Magnetism: no moments survive from a start with parallel spins. The first, coarse run had moments, which died in the relaxation.", "Band gap (PBEsol): none, so it is a metal. The density of states at the Fermi level, averaged over about 0.1 eV, is 0.89 per eV per atom."]}, "run_times": {"this_calculation": ["PBEsol single point (1 atom, 5×5×5 k-mesh, spin-polarised): 1 s on 4 vCPUs (AMD EPYC).", "PBEsol relaxation, 2 runs (1 atom): 4 s (14×14×14 k-mesh, 4 steps) and 8 s (10×10×10 k-mesh, spin-polarised, 6 steps) on 4 vCPUs (AMD EPYC).", "PBEsol single point with band energies (1 atom, 8×8×8 k-mesh, bands at 107 k-points): 1 s on 4 vCPUs (AMD EPYC).", "Together these used 56 vCPU-seconds."]}}